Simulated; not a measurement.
{"formula": "SrPt2AlSi", "space_group": "I-4m2", "property": "plasma frequency and Fermi velocity", "method": {"name": "r²SCAN", "program": "The DFT code and BoltzTraP2 26.3.1", "known_error": "In our tests on 28 metals, its plasma frequencies missed the measured ones by 13% in the median and were mostly too high, most of all in the magnets Fe and FeSn, at 1.7 and 2.6 times the measured."}, "notes": ["BoltzTraP2 interpolated the bands from 525 irreducible k-points. The sums over the Fermi surface are at 300 K, without spin–orbit coupling. The plasma frequency is Drude's, unscreened. All electrons are taken to have one mean free path λ, which isn't calculated. Correlations that make electrons heavier are left out."], "values": {"plasma_frequency_eV": 5.62, "rms_fermi_velocity_1e5_m_per_s": 7.24, "resistivity_times_mean_free_path_1e-16_ohm_m2": 11.8, "lowest_plasma_frequency_eV": 3.28, "highest_plasma_frequency_eV": 6.49, "resistivity_times_mean_free_path_along_best_axis_1e-16_ohm_m2": 8.88, "resistivity_times_mean_free_path_along_worst_axis_1e-16_ohm_m2": 33.7}, "structure": {"cell": {"a": 4.234, "c": 10.773}, "sites": [["Sr", "2a", 0, 0, 0], ["Pt", "4e", 0, 0, 0.3684], ["Al", "2c", 0, 0.5, 0.25], ["Si", "2d", 0, 0.5, 0.75]], "relaxed_in": "r²SCAN", "starting_structure": "a calculated one from the Alexandria database"}, "ground_state": {"method": "r²SCAN", "program": "dft", "energy_above_hull_meV_per_atom": 111, "magnetic_order": "none"}, "notes_on_the_results": {"notes": ["The plasma frequency is 6.49 eV in the ab plane and 3.28 along c, with a root mean square of 5.62. On their own k-mesh, these sums have 0.45 states per eV and atom at the Fermi level.", "The resistivity times λ is 8.88 × 10⁻¹⁶ Ω m² in the ab plane and 33.7 along c, with a harmonic mean of 11.8."]}, "run_times": {"this_property": ["r²SCAN single point with band energies, 4 runs (5 atoms, 512 k-points): from 28 s (bands at 89 k-points) to 47 s (bands at 320 k-points) on 4 vCPUs (Intel Xeon), summing to 2.6 min.", "r²SCAN single point with band energies (5 atoms, 512 k-points, bands at 525 k-points): 14 s on 16 vCPUs (Intel Xeon).", "BoltzTraP2, band interpolation and Boltzmann transport, 3 runs (5 atoms, 5 bands): from 8 s (89 irreducible k-points) to 15 s (187 irreducible k-points) on 4 vCPUs (AMD EPYC), summing to 35 s.", "Together these used 17 vCPU-minutes."]}}